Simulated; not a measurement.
{"formula": "NiP2", "space_group": "C2/c", "property": "relaxed structure and ground state", "method": {"name": "OFR2", "program": "VASP 6.6.1", "in_general": "The crystal is relaxed with density functional theory in VASP, a plane-wave PAW code, using OFR2, a meta-GGA functional that takes the density's Laplacian in place of the orbitals' kinetic energy, with spin. DFT starts from a learned potential's guess (PET-MAD or PET-OMat) where that lies near the starting structure, and from the starting structure too where the guess goes far. A few collinear magnetic orders are tried wherever a moment survives, and the relaxation keeps the starting symmetry unless such an order lowers it. All this is at 0 K, for perfectly ordered crystals, without zero-point energy, spin–orbit coupling, a Hubbard U or long-range dispersion forces. VASP gives the energies, forces and stresses, and our own optimiser moves the atoms and the cell, with the stress corrected for the finite cutoff. In our tests 14 of 17 magnets with up to four atoms gave a result, for 4 to 38 core-hours each, and most larger ones hadn't after three hours on 16 CPUs. Its stress missed its energy's slope by enough to move the volumes of elemental H, Mn and Fe by 4 to 5%, and its forces on Zr were noisy by up to 0.08 eV/Å. Two elements that it doesn't take here converged in it to energies that seem too low by over 0.1 eV per atom, and a compound could do the same.", "caveats": ["In our tests this functional took one or more elements, which it isn't run on, to energies that seem too low by over 0.1 eV per atom. A compound could do the same."]}, "values": {"volume_Å3_per_atom": 14.5, "density_g_per_cm3": 4.6, "formation_energy_eV_per_atom": -0.401, "band_gap_eV": 0.36, "least_direct_gap_eV": 0.4, "magnetic_order": "none"}, "structure": {"cell": {"a": 6.419, "b": 5.575, "c": 5.587, "beta": 119.48}, "sites": [["Ni", "4c", 0.25, 0.25, 0], ["P", "8f", 0.1978, 0.1141, 0.3339]], "relaxed_in": "OFR2", "starting_structure": "a measured one from the Crystallography Open Database", "before_relaxation": {"space_group": "C2/c", "cell": {"a": 6.352, "b": 5.604, "c": 5.621, "beta": 119.62}, "sites": [["Ni", "4c", 0.25, 0.25, 0], ["P", "8f", 0.1995, 0.1153, 0.3361]]}}, "measured": ["Measured at an unlisted temperature: a = 6.352 Å, b = 5.604 Å, c = 5.621 Å and β = 119.62° (Kristallografiya 45, 974, 2000; COD 1526196). The relaxed volume is 0.1% larger. In the measured cell, the relaxed fractional coordinates put every atom within 0.02 Å of its measured place."], "notes_on_the_results": {"notes": ["Relaxed NiP₂: space group C2/c, 6 atoms in the primitive cell, 14.50 Å³ per atom, 4.60 g/cm³", "Neighbours: Ni has 4 P at 2.19 Å [NiP₄ square]. P has 2 Ni at 2.19 Å and 2 P at 2.23 Å. The shortest Ni–Ni distance is 3.05 Å.", "Formation energy: −0.401 eV per atom, from ferromagnetic fcc Ni (space group Fm-3m) and black P (space group Cmce; measured enthalpies usually start from red P or else from white P, which lies higher).", "Magnetism: no moments survive from a start with parallel spins.", "Band gap (OFR2): 0.36 eV, indirect, from a point near k = (0.43, 0.18, −0.41) to a point near k = (0.5, 0, −0.61). The least direct gap is 0.40 eV, at a point near k = (0.5, 0, −0.59). Here k is in the reciprocal axes of the conventional cell."]}, "run_times": {"this_calculation": ["VASP, OFR2 single point, 3 runs (6 atoms): from 72 s (60 k-points, spin-polarised, light settings) to 2.7 min (256 k-points) on 4 vCPUs, summing to 6.0 min.", "The learned potential PET-OMat, finite-difference Hessian to precondition DFT's relaxation (6 atoms): 5 s on 4 vCPUs (AMD EPYC).", "VASP, OFR2 relaxation (6 atoms, 120 k-points, 4 steps): 2.4 min on 16 vCPUs (Intel Xeon).", "VASP, OFR2 single point with band energies (6 atoms, 240 k-points, bands at 643 k-points): 3.4 min on 16 vCPUs (Intel Xeon).", "Together these used 1.9 vCPU-hours."]}}